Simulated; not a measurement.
{"formula": "CsBiMo2O8", "space_group": "P-3", "property": "orbital make-up of the electronic states", "method": {"name": "r²SCAN, with Löwdin's projections of the states", "program": "our DFT code", "known_error": "In our tests on 61 crystals, our DFT code and VASP agreed within 0.05 eV on a centre and 1 point on a share nine times in ten, but another choice of orbitals often changes a share by 10 to 60% of itself, and typically moves a centre by 0.1 eV, or by 0.3 for an early metal's d and 0.7 for a metal's p."}, "notes": ["Our DFT code projects the states on free atoms' orbitals, made orthogonal by Löwdin's method, and our own script averages over energy, so counts and shares are approximate.", "A shell's centre is the mean energy of the middle 80% of its filled states, over all its element's atoms, and its marks are the means around their 10% and 90% points. Its count includes its share of the bonds, so a formally empty shell has one too.", "What a shell has below the lowest energy that is counted, as in the 2s bands of N, O and F, is left out, so its count can be short.", "Energies are from the valence-band top, and states are counted down to −12 eV, or −17 for Cs 5p and Bi 6s. A shell may have gaps between its marks, so its centre is a mean and needn't be a level. Weight in a distant band can pull a mark far out, and the centre too.", "The shares of the highest filled and the lowest empty state are means over any states that are degenerate with them. Those within 0.3 eV can differ, since a flatter band nearby can outweigh that state.", "The rest of the states lies in shells that aren't named, such as most elements' outer s, or in no orbital, as between the atoms. Most metals' empty p shells aren't projected on, so their neighbours' counts and shares take in part of that weight.", "The empty d shell of Cs isn't projected on, so the other atoms' shares take in part of that weight.", "These states are calculated without spin–orbit coupling, which would split Bi 6p and Cs 5p.", "The remaining notes are on the crystal's structure and ground state.", "With spin–orbit coupling a gap in r²SCAN is usually too narrow, so it needn't be nearer the real one than the gap without."], "structure": {"cell": {"a": 6.028, "c": 8.326}, "sites": [["Cs", "1a", 0, 0, 0], ["Bi", "1b", 0, 0, 0.5], ["Mo", "2d", "1/3", "2/3", 0.2584], ["O", "2d", "1/3", "2/3", 0.0518], ["O", "6g", 0.1354, 0.3454, 0.3261]], "relaxed_in": "r²SCAN", "starting_structure": "a calculated one from the Alexandria database"}, "values": {"filled_shells": {"Cs 5p": {"electrons_per_atom": 6.0, "centre_eV": -5.94, "lower_mark_eV": -6.0, "upper_mark_eV": -5.1}, "Bi 6s": {"electrons_per_atom": 1.8, "centre_eV": -7.27, "lower_mark_eV": -9.1, "upper_mark_eV": -0.1}, "Bi 6p": {"electrons_per_atom": 1.1, "centre_eV": -4.14, "lower_mark_eV": -4.9, "upper_mark_eV": -1.9}, "Mo 4d": {"electrons_per_atom": 3.4, "centre_eV": -3.69, "lower_mark_eV": -4.7, "upper_mark_eV": -2.8}, "O 2p": {"electrons_per_atom": 4.8, "centre_eV": -2.07, "lower_mark_eV": -4.3, "upper_mark_eV": -0.7}}, "shares_within_0.3_eV_of_the_valence_band_top_percent": {"O 2p": 70, "Bi 6s": 18, "Mo 4d": 5, "the rest": 7}, "shares_within_0.3_eV_of_the_conduction_band_bottom_percent": {"Mo 4d": 47, "O 2p": 25, "Bi 6p": 18, "the rest": 9}, "shares_of_the_highest_filled_state_percent": {"O 2p": 72, "Bi 6s": 17, "Mo 4d": 6, "the rest": 5}, "shares_of_the_lowest_empty_state_percent": {"Mo 4d": 44, "Bi 6p": 24, "O 2p": 19, "the rest": 14}}, "ground_state": {"method": "r²SCAN", "program": "our DFT code", "energy_above_hull_meV_per_atom": 29, "magnetic_order": "none"}, "notes_on_the_results": {"notes": ["The highest energy at which Cs 5p holds most of the states is −5.86 eV, and the next band begins 0.90 eV above that.", "The remaining notes are on the crystal's structure and ground state.", "The crystal lies 29 meV per atom above another structure of this formula, one from the Materials Project in space group Pccm.", "Without spin–orbit coupling, a wide gap in r²SCAN of an oxide of Bi is typically within about 10% of the measured edge of absorption."]}, "run_times": {"this_property": ["Our DFT code, r²SCAN single point with density of states (12 atoms, 75 k-points, 847-point k-mesh for the density of states): 18 s on 16 vCPUs (Intel Xeon)."]}}